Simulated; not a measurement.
{"formula": "Os", "space_group": "P6_3/mmc", "property": "surface energy and work function", "of": {"face": "(0 0 0 1)", "termination": "Os, with Os at 2.16 Å beneath it as cut"}, "method": {"name": "r²SCAN on a slab", "program": "dft", "known_error": "In our r²SCAN tests, work functions were 0.2 eV too low on average and up to 0.7 (37 faces of 16 crystals), and five elements' mean surface energies within 21% of measurement; compounds' are untested."}, "notes": ["The surface stress is rough: in our test on one face of a metal, it went from 0.8 to 1.9 N/m with the mesh and the thickness.", "The cut breaks 46.2 Os–Os (2.68 Å) bonds per nm², for the two new faces together.", "The slab is bare and stoichiometric. A learned potential (PET-OMat) chose its cut and starting positions, from which r²SCAN relaxed it. A reconstruction may have been missed, and no other thickness was tried.", "The values leave out spin–orbit coupling."], "values": {"surface_energy_J_per_m2": 3.22, "work_function_eV": 5.34, "tensile_surface_stress_averaged_over_directions_N_per_m": 5.5, "outer_atoms_move_out_from_slab_middle_A": {"Os": -0.07}}, "measured": ["The measured work function is 4.83 eV, an effective value over randomly oriented grains, by thermionic emission, on a polycrystal (Wilson, Journal of Applied Physics, 1966).", "A measured value depends on the face, and on how clean and flat the surface was.", "Measured: work function 5.6 eV (single crystal, (0001) face, clean surface, photoemission).", "Measured: work function 5.59 eV (single crystal, (0001) face)."], "structure": {"cell": {"a": 2.738, "c": 4.316}, "sites": [["Os", "2c", "1/3", "2/3", 0.25]], "relaxed_in": "r²SCAN", "starting_structure": "a measured one from the Crystallography Open Database", "slab": {"atoms": 8, "thickness_A": 17.3, "surface_cell": {"a": 2.74, "b": 2.74, "gamma": 120.0}}}, "ground_state": {"method": "r²SCAN", "program": "dft", "energy_above_hull_meV_per_atom": 0, "magnetic_order": "none"}, "run_times": {"this_property": ["The learned potential PET-OMat, first guess at the structure, which DFT may not use (2 atoms): 10 s on 4 vCPUs (AMD EPYC).", "The learned potential PET-OMat, screening and relaxations of candidate slabs, 3 runs (at most 112 atoms): from 19 s (1 face) to 48 s (12 faces) on 16 vCPUs (AMD EPYC), summing to 89 s.", "r²SCAN relaxation in a fixed cell (8 atoms, 196 k-points, cell with vacuum, 6 steps): 16 s on 4 vCPUs (AMD EPYC).", "r²SCAN relaxation in a fixed cell, 2 runs (cell with vacuum): 21 s (14 atoms, 126 k-points, 5 steps) and 33 s (16 atoms, 112 k-points, 7 steps) on 16 vCPUs (AMD EPYC).", "r²SCAN single point, 4 runs: from 10 s (2 atoms, 6,400 k-points) to 45 s (2 atoms, 7,040 k-points) on 4 vCPUs (AMD EPYC), summing to 94 s.", "r²SCAN single point, 2 runs (cell with vacuum): 20 s (14 atoms, 260 k-points) and 36 s (16 atoms, 220 k-points) on 16 vCPUs (AMD EPYC).", "Together these used 61 vCPU-minutes.", "These runs were for 3 cuts of its faces together."]}}